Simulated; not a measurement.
{"formula": "Na2Te", "space_group": "Fm-3m", "property": "relaxed structure and ground state", "method": {"name": "RPBE", "program": "dft", "in_general": "The crystal is relaxed with density functional theory in a plane-wave PAW code, using RPBE, a GGA functional, with spin. DFT starts from a learned potential's guess (PET-MAD or PET-OMat) where that lies near the starting structure, and from the starting structure too where the guess goes far. A few collinear magnetic orders are tried wherever a moment survives, and the relaxation keeps the starting symmetry unless such an order lowers it. All this is at 0 K, for perfectly ordered crystals, without zero-point energy, spin–orbit coupling, a Hubbard U or long-range dispersion forces.", "caveats": ["Spin–orbit coupling, which is left out, may narrow this gap. In our tests on 257 tellurides, pooled over methods from PBE and r²SCAN to hybrids and G₀W₀, it took 0.2 eV off the gap in the median, and up to 0.6."]}, "values": {"volume_Å3_per_atom": 34.54, "density_g_per_cm3": 2.78, "formation_energy_eV_per_atom": -0.947, "band_gap_eV": 2.1, "least_direct_gap_eV": 2.1, "magnetic_order": "none"}, "structure": {"cell": {"a": 7.456}, "sites": [["Na", "8c", 0.25, 0.25, 0.25], ["Te", "4a", 0, 0, 0]], "relaxed_in": "RPBE", "starting_structure": "a measured one from the Crystallography Open Database", "before_relaxation": {"space_group": "Fm-3m", "cell": {"a": 7.331}, "sites": [["Na", "8c", 0.25, 0.25, 0.25], ["Te", "4a", 0, 0, 0]]}}, "measured": ["Measured at an unlisted temperature: a = 7.331 Å (Klemm et al., Zeitschrift für anorganische und allgemeine Chemie 241, 281, 1939; COD 1538741). Cells that old were often given in kX units, and so may be 0.2% too short. The relaxed volume is 5.2% larger."], "notes_on_the_results": {"notes": ["Relaxed Na₂Te: space group Fm-3m, 3 atoms in the primitive cell, 34.54 Å³ per atom, 2.78 g/cm³", "Neighbours: Na has 4 Te at 3.23 Å [NaTe₄ tetrahedron]. Te has 8 Na at 3.23 Å [TeNa₈ cube]. The shortest Na–Na distance is 3.73 Å.", "Formation energy: −0.947 eV per atom, from bcc Na (space group Im-3m) and trigonal Te (space group P3_121).", "Magnetism: no moments survive from a start with parallel spins.", "Band gap (RPBE): 2.10 eV, direct, at Γ. Spin–orbit coupling, which is left out, may narrow this gap. In our tests on 257 tellurides, pooled over methods from PBE and r²SCAN to hybrids and G₀W₀, it took 0.2 eV off the gap in the median, and up to 0.6."]}, "run_times": {"this_calculation": ["The learned potential PET-MAD, first guess at the structure, which DFT may not use (3 atoms): 10 s on 4 vCPUs (AMD EPYC).", "RPBE single point, 2 runs (3 atoms): 1 s (5×5×5 k-mesh, spin-polarised) and 2 s (7×7×7 k-mesh) on 4 vCPUs (AMD EPYC).", "RPBE relaxation (3 atoms, 5×5×5 k-mesh, 5 steps): 2 s on 4 vCPUs (AMD EPYC).", "RPBE single point with band energies, 2 runs (3 atoms, 5×5×5 k-mesh): 1 s (bands at 29 k-points) and 1 s (bands at 2 k-points) on 4 vCPUs (AMD EPYC).", "Together these used 68 vCPU-seconds."]}}